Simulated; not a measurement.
{"formula": "Y2Pt9Ge", "space_group": "P4/mmm", "property": "electric field gradients and quadrupole couplings", "method": {"name": "r²SCAN", "program": "dft", "known_error": "These runs use's own PAW data, which differ from the ground state's."}, "notes": ["The gradients are for atoms at rest. Vzz is the tensor's principal value of largest size. A coupling is the size of eQVzz/h, for the isotope's tabulated quadrupole moment Q (Stone, IAEA, INDC(NDS)-0833, 2021). A site's number counts its element's sites in the structure's order.", "Spin–orbit coupling is left out, which can move the gradients at and beside Pt. In our tests it moved some heavy elements' by next to nothing, and Bi's in Bi₂Se₃ by over half."], "caution": "Some of these results are doubtful; see the notes after them.", "values": {"sites": {"Y": {"Vzz_1e21_V_per_m2": 0.59, "asymmetry": 0.0}, "Pt1": {"Vzz_1e21_V_per_m2": -15.3, "asymmetry": 0.0, "Vzz_axis": "along c"}, "Pt2": {"Vzz_1e21_V_per_m2": -9.39, "asymmetry": 0.12, "Vzz_axis": "at right angles to c"}, "Pt3": {"Vzz_1e21_V_per_m2": -10.7, "asymmetry": 0.0, "Vzz_axis": "along c"}, "Pt4": {"Vzz_1e21_V_per_m2": -12.1, "asymmetry": 0.09, "Vzz_axis": "at right angles to c"}, "Ge": {"Vzz_1e21_V_per_m2": -1.45, "asymmetry": 0.0, "isotope": "73Ge", "quadrupole_coupling_size_MHz": 6.86, "highest_NQR_line_MHz": 1.14}}}, "structure": {"cell": {"a": 4.066, "c": 12.003}, "sites": [["Y", "2g", 0, 0, 0.3297], ["Pt", "1c", 0.5, 0.5, 0], ["Pt", "2e", 0, 0.5, 0.5], ["Pt", "2h", 0.5, 0.5, 0.3255], ["Pt", "4i", 0, 0.5, 0.1537], ["Ge", "1a", 0, 0, 0]], "relaxed_in": "r²SCAN", "starting_structure": "a calculated one from the Alexandria database"}, "ground_state": {"method": "r²SCAN", "program": "dft", "energy_above_hull_meV_per_atom": 77, "magnetic_order": "none"}, "notes_on_the_results": {"notes": ["By Löwdin's projections in the DFT code, Pt1's d orbitals hold 8.99 electrons, and dxy + dx²−y² − (dxz + dyz)/2 − dz² is +0.04, with z along the axis of Vzz; Pt3's d orbitals hold 9.02 electrons, and dxy + dx²−y² − (dxz + dyz)/2 − dz² is +0.06, with z along the axis of Vzz; Pt4's d orbitals hold 9.01 electrons, and dxy + dx²−y² − (dxz + dyz)/2 − dz² is +0.05, with z along the axis of Vzz. These counts move charge from anions to cations, so they compare only between sites with like neighbours, and to about 0.03 electron. A positive imbalance makes Vzz more positive, but uneven p orbitals, which aren't counted, often outweigh it.", "The gradient at Pt1, Pt2, Pt3 and Pt4 is what is left of large parts that cancel.", "At Y and Ge, a coarser mesh of k-points may change the gradient by up to a quarter, or by 0.04 × 10²¹ V/m² where it is small.", "We haven't compared a gradient at Pt1, Pt2, Pt3 and Pt4 with measurement, so the known error doesn't cover it."]}, "run_times": {"this_property": ["r²SCAN single point with electric field gradients (12 atoms, 968 k-points): 33 s on 4 vCPUs (Intel Xeon).", "r²SCAN single point with electric field gradients on a coarser k-mesh as a check (12 atoms, 432 k-points): 47 s on 4 vCPUs (Intel Xeon).", "r²SCAN single point (12 atoms, 432 k-points): 63 s on 4 vCPUs (Intel Xeon).", "Together these used 9.5 vCPU-minutes."]}}